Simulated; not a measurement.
{"formula": "Ba2RhZn3", "space_group": "Fmmm", "property": "Bader charges", "method": {"name": "r²SCAN, with Bader's analysis of the density", "program": "our DFT code", "known_error": "In our tests on over 100 crystals, our DFT code's and VASP's mean charges of an element differed by 0.01 e in the median, and by about 0.3 e at most, in perchlorates, where our DFT code's match a calculation with all the electrons."}, "notes": ["Sites are numbered by element in the order of the structure's list, and are given only where an element's atoms differ by 0.05 e or more.", "A Bader charge is not an oxidation state: in a salt it's usually smaller, and in an alloy it also counts how the atoms share the space.", "Our own script averages the atoms' charges, and gives any maximum of the density on a bond between two like atoms of a non-metal or metalloid to those atoms.", "Electrons between the atoms, as in an electride, count as an atom's unless the density has a maximum there."], "structure": {"cell": {"a": 9.134, "b": 9.235, "c": 15.269}, "sites": [["Ba", "8f", 0.25, 0.25, 0.25], ["Ba", "8h", 0, 0.2435, 0], ["Rh", "8i", 0, 0, 0.1609], ["Zn", "8i", 0, 0, 0.3244], ["Zn", "16n", 0.2444, 0, 0.086]], "relaxed_in": "r²SCAN", "starting_structure": "a calculated one from the Alexandria database"}, "values": {"mean_charges_e": {"Ba": 1.18, "Rh": -1.18, "Zn": -0.39}, "charges_of_unlike_sites_e": {"Zn1": -0.35, "Zn2": -0.41}, "mean_basin_volumes_Å3": {"Ba": 28.7, "Rh": 30.1, "Zn": 24.5}}, "ground_state": {"method": "r²SCAN", "program": "our DFT code", "energy_above_hull_meV_per_atom": 79, "magnetic_order": "none"}, "run_times": {"this_property": ["Our DFT code, r²SCAN single point with Bader charges (12 atoms, 288 k-points): 18 s on 16 vCPUs (AMD EPYC)."]}}